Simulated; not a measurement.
{"formula": "MgCrF6", "space_group": "P312", "property": "magnetic ground state among collinear orders", "method": {"name": "r²SCAN+U (U = 1 eV on Cr)", "program": "dft", "known_error": "On oxides and halides with a U in our tests, it told rightly whether a magnet has a net moment or is an antiferromagnet in 158 of 184, missed measured ordered moments by 0.3 μB on average, and gave an order to 10 of 11 that really have none. Its competing phases and elements may have used any of our builds. Put on one zero, their energies agreed within 0.13 meV per atom in nine of ten, but about one magnetic run in fifty ended in another state."}, "notes": ["The moments are spins alone, and a site's is that within a sphere whose radius is about 0.4 of its atom's shortest bond.", "In our tests on five chlorides and bromides, the gap in r²SCAN with a U was up to 1.5 eV too narrow. We have tested no fluoride, whose gap may be several eV too narrow."], "caution": "Some of these results are doubtful; see the notes after them.", "structure": {"cell": {"a": 4.783, "c": 4.504}, "sites": [["Mg", "1a", 0, 0, 0], ["Cr", "1d", "1/3", "2/3", 0.5], ["F", "6l", 0.0294, 0.352, 0.2614]], "relaxed_in": "r²SCAN+U (U = 1 eV on Cr)", "starting_structure": "a calculated one from the Alexandria database"}, "values": {"magnetic_order": "antiferromagnetic", "kind_of_order_is_decided_in_this_method": false, "net_moment_μB_per_formula_unit": 0.0, "site_moments_μB": {"Cr": [1.64, -1.64]}, "list_of_orders": [{"order": "the ground state's order (spins opposed in all of the Cr–Cr pairs at 4.50 Å and none at 4.78 Å)", "energy_meV_per_magnetic_atom": -0.4}, {"order": "spins opposed in all of the Cr–Cr pairs at 4.50 Å and 2/3 at 4.78 Å", "energy_meV_per_magnetic_atom": 0.0}, {"order": "parallel spins", "energy_meV_per_magnetic_atom": 0}, {"order": "spins opposed in half of the Cr–Cr pairs at 4.50 Å and 2/3 at 4.78 Å", "energy_meV_per_magnetic_atom": 0.1}]}, "ground_state": {"method": "r²SCAN+U", "program": "dft", "energy_above_hull_meV_per_atom": 21}, "notes_on_the_results": {"notes": ["By their coarse meshes of k-points, the list's energies can be several meV off.", "The lowest orders that were compared lie within 1 meV per magnetic atom of each other, so in this method the crystal would order only below about 10 K, if at all, unless other pairs of spins couple more strongly.", "The crystal lies 21 meV per atom above another structure of this formula, a measured one (COD 1525281) in space group R-3.", "The magnetic order is undecided, since the lowest states are too close to rank with confidence. One of them has a net moment of 2.0 μB per formula unit, and the values are for another. Spins are opposed in all of the Cr–Cr pairs at 4.50 Å and in none at 4.78 Å. The spins form alternating (001) layers, 4.5 Å apart.", "This is the lowest state found from seven collinear starts. The list's distances and energies, per Cr, are from rougher runs with fewer k-points, on the structure relaxed from parallel spins. With the full k-points, and relaxed only where that promised a gain, this state lies 0.4 meV per Cr below parallel spins. Relaxing this order promised next to no gain, so its structure is the one to which the parallel start relaxed. The gap depends on the order: in r²SCAN+U and on the same k-points, another state, with a net moment of 2.0 μB per formula unit, has a gap that is 0.18 eV narrower. In the rougher runs, an opposed order at 0.0 meV per Cr has a gap in r²SCAN+U that is 0.26 eV wider than parallel spins'. The list leaves out further states, from +0.3 up.", "The electrons with a U may settle in several states, and this is the lowest that a search found in this cell."]}}